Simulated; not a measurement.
{"formula": "CaNb2O6", "space_group": "Pbam", "property": "Seebeck coefficient against doping and temperature", "of": {"carriers": "holes"}, "method": {"name": "Boltzmann equation at a constant relaxation time, on HSE06's bands with spin–orbit coupling, as our own script fitted them to its levels and r²SCAN's", "program": "The DFT code and BoltzTraP2 26.3.1", "known_error": "In our only tests with gaps over 1 eV in r²SCAN, on three oxides and TiCoSb, whose gaps reach 2.2 eV, it fell short of all 14 measured coefficients, typically by a third. Our checks add no k-points between the lines that a note describes, so a value can occasionally be off by several times what they show, above all where many bands cross near an edge, as in a supercell."}, "notes": ["Each mass is that of one parabolic band with as many holes and the same conductivity or Seebeck coefficient.", "The values without an axis are for grains of all orientations side by side.", "While one sign of carrier conducts, the coefficient depends on how the relaxation time changes with energy, and not on its length. The second set of values has scattering in proportion to the density of states, which in doped crystals missed measurements by more, nearly always falling short, and sometimes had the wrong sign.", "Doping only moves the Fermi level in the static crystal's bands, which is crude at 10²¹ per cm³. Phonon drag and polarons are left out, and whether the crystal can be so doped or so heated isn't calculated.", "The remaining notes are on the crystal's structure and ground state.", "In a wide-gap oxide of Ti, V, Nb, Ta, Mo or W, the gap in r²SCAN is typically 0 to 15% below the measured edge of absorption, by our tests."], "caution": "Some of these results are doubtful; see the notes after them.", "structure": {"cell": {"a": 5.53, "b": 11.225, "c": 3.792}, "sites": [["Ca", "2a", 0, 0, 0], ["Nb", "4h", 0.0399, 0.3578, 0.5], ["O", "4g", 0.1126, 0.3764, 0], ["O", "4h", 0.1068, 0.7888, 0.5], ["O", "4h", 0.2322, 0.5375, 0.5]], "relaxed_in": "r²SCAN", "starting_structure": "a guess, made by putting other elements into another crystal's structure, and relaxing or resizing it with learned potentials"}, "values": {"net_doping_per_cm3": [1e+18, 1e+19, 1e+20, 1e+21], "seebeck_coefficient_microvolt_per_K": {"300 K": [660, 462, 266, 95], "600 K": [742, 543, 346, 158], "900 K": [788, 590, 392, 200]}, "seebeck_coefficient_with_scattering_by_density_of_states_microvolt_per_K": {"300 K": [625, 427, 234, 61], "600 K": [700, 501, 304, 117], "900 K": [743, 545, 347, 155]}, "seebeck_coefficient_by_axis_microvolt_per_K": {"a": {"300 K": [650, 453, 260, 95], "600 K": [734, 535, 338, 148], "900 K": [775, 576, 378, 184]}, "b": {"300 K": [658, 460, 264, null], "600 K": [null, null, null, null], "900 K": [null, null, null, null]}, "c": {"300 K": [663, 465, 270, 102], "600 K": [751, 553, 356, 170], "900 K": [799, 601, 403, 210]}}, "conductivity_over_relaxation_time_1e18_per_ohm_m_s": {"300 K": [0.011, 0.11, 1.1, 11], "600 K": [0.011, 0.11, 1.1, 10], "900 K": [0.0098, 0.098, 0.97, 9.3]}, "conductivity_over_relaxation_time_by_axis_1e18_per_ohm_m_s": {"a": {"300 K": [0.0046, 0.046, 0.45, 4.2], "600 K": [0.0041, 0.041, 0.4, 3.8], "900 K": [0.0035, 0.035, 0.35, 3.3]}, "b": {"300 K": [0.011, 0.11, 1.1, null], "600 K": [null, null, null, null], "900 K": [null, null, null, null]}, "c": {"300 K": [0.019, 0.19, 1.9, 19], "600 K": [0.019, 0.19, 1.9, 18], "900 K": [0.018, 0.18, 1.8, 17]}}, "fermi_level_below_the_valence_band_top_eV": {"300 K": [-0.14, -0.08, -0.01, 0.09], "600 K": [-0.32, -0.2, -0.08, 0.07], "900 K": [-0.53, -0.36, -0.17, 0.03]}, "conductivity_mass_in_electron_masses": {"300 K": [2.5, 2.5, 2.5, 2.6], "600 K": [2.6, 2.6, 2.6, 2.8], "900 K": [2.9, 2.9, 2.9, 3.0]}, "seebeck_mass_in_electron_masses": {"300 K": [3.6, 3.6, 3.6, 3.4], "600 K": [3.4, 3.4, 3.4, 3.3], "900 K": [3.3, 3.3, 3.3, 3.2]}, "highest_power_factor_over_relaxation_time_1e10_W_per_m_K2_s": {"300 K": 11, "600 K": 26, "900 K": 37}, "doping_at_that_power_factor_per_cm3": {"300 K": 5e+20, "600 K": 1e+21, "900 K": 1e+21}, "seebeck_coefficient_at_that_power_factor_microvolt_per_K": {"300 K": 146, "600 K": 158, "900 K": 200}, "gap_of_these_bands_eV": 4.16}, "ground_state": {"method": "r²SCAN", "program": "dft", "energy_above_hull_meV_per_atom": 61, "magnetic_order": "none"}, "notes_on_the_results": {"notes": ["The bands are r²SCAN's, corrected by a fit to HSE06's own levels at 42 k-points. Near the edges the fit misses a point that is left out of it by about 2 meV, on average.", "The bands have a gap of 4.16 eV, against a gap of 3.16 eV in r²SCAN with spin–orbit coupling.", "Within 0.3 eV of their top, the valence bands have maxima at a point near k = (0.21, 0, 0.5) (2 valleys), at the zone-boundary point k = (0, 0, 0.5) (one valley, 0.10 eV lower), at the zone-boundary point k = (0.5, 0.5, 0.5) (one valley, 0.14 eV lower) and at a point near k = (0, 0.33, 0.5) (2 valleys, 0.21 eV lower). Here k is in the reciprocal axes of the conventional cell. Valleys with a barrier of under 15 meV between them count as one. Where two bands cross, the interpolation can make the crossing look like a valley.", "The sums count the calculated bands' states within 1.2 eV of the band edges, with BoltzTraP2's limit on the Fermi function's argument (fd._FD_XMAX) set to 60. For the second set, our script finds the mean squared velocity at each energy in bins of 0.005 meV, on up to eight randomly shifted k-meshes.", "BoltzTraP2 interpolated the bands from 366 k-points that symmetry leaves distinct, and misses further points near the edges by about 1 meV. The crystal's lattice planes lie up to 11.2 Å apart, so each k-point near a band edge was put on a line of 12 across the zone, at right angles to those planes. As a check, the sums were repeated with lines of half as many, and with a Fourier series that is smoother from one line to the next, each time with other random shifts. That changes the given tables of Seebeck coefficients and conductivities by 4% or less, with a coefficient's size taken as at least 86 μV/K and at most 500. Any that it changes by over 5%, or doesn't give, is null, as is an axis's coefficient wherever its conductivity is. So is any mass or power factor that rests on one, or itself changes by over 10%, or whose best doping isn't settled.", "The highest power factor is sought among the dopings of 10¹⁷ to 10²¹ per cm³ that give the coefficient the carriers' own sign, and leave the Fermi level within 0.5 eV of the gap. At 600 and 900 K it is still rising at one of those limits.", "The remaining notes are on the crystal's structure and ground state.", "The crystal lies 61 meV per atom above another structure of this formula, a measured one (COD 9000191) in space group Pbcn."]}, "run_times": {"this_property": ["r²SCAN+SOC single point with band energies, 5 runs (18 atoms, 40 k-points): from 15 s (bands at 12 k-points) to 38 s (bands at 65 k-points) on 16 vCPUs (Intel Xeon), summing to 2.5 min.", "Gaussian-process model of a hybrid's correction to the bands, 3 runs: 1 to 2 s each on 4 vCPUs (Intel Xeon), summing to 5 s.", "HSE06+SOC single point with band energies, 3 runs (18 atoms, 30 k-points, light settings): from 71 s (bands at 9 k-points) to 4.4 min (bands at 12 k-points) on 32 vCPUs (Intel Xeon), summing to 7.1 min.", "r²SCAN+SOC single point with band energies, 3 runs (18 atoms, 40 k-points, bands at 69 k-points): 60 to 73 s each on 16 vCPUs (Intel Xeon), summing to 3.4 min.", "BoltzTraP2, band interpolation and Boltzmann transport, 3 runs (18 atoms, 13 bands): from 25 s (366 irreducible k-points) to 26 s (229 irreducible k-points) on 4 vCPUs (AMD EPYC), summing to 76 s.", "BoltzTraP2, band interpolation and search for valleys (18 atoms, 13 bands, 165 irreducible k-points): 3 s on 4 vCPUs (AMD EPYC).", "Together these used 5.5 vCPU-hours."]}}